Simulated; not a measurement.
{"formula": "CsVMo2O8", "space_group": "P-3m1", "property": "orbital make-up of the electronic states", "method": {"name": "r²SCAN+U (U = 1 eV on V and 2.7 eV on Mo), with Löwdin's projections of the states", "program": "our DFT code", "known_error": "In our tests on eleven compounds of Cr to Ni, VASP's U, which acts on other orbitals than our DFT code's, gave the d states 1 to 9 points more of the valence edge, in one made the lowest empty state another band's, and moved the d states' centre up by up to 0.4 eV and the anion's p down by up to 0.6 in the five where those were compared, while another choice of orbitals often changes a share by 10 to 60% of itself."}, "notes": ["Our DFT code projects the states on free atoms' orbitals, made orthogonal by Löwdin's method, and our own script averages over energy, so counts and shares are approximate.", "A shell's centre is the mean energy of the middle 80% of its filled states, over all its element's atoms, and its marks are the means around their 10% and 90% points. Its count includes its share of the bonds, so a formally empty shell has one too.", "What a shell has below the lowest energy that is counted, as in the 2s bands of N, O and F, is left out, so its count can be short.", "Energies are from the valence-band top, and states are counted down to −12 eV, or −17 for Cs 5p. A shell may have gaps between its marks, so its centre is a mean and needn't be a level. Weight in a distant band can pull a mark far out, and the centre too.", "The U lowers the filled states of the shell that it acts on and raises the empty ones, so these figures depend on its size.", "The shares of the highest filled and the lowest empty state are means over any states that are degenerate with them. Those within 0.3 eV can differ, since a flatter band nearby can outweigh that state.", "The rest of the states lies in shells that aren't named, such as most elements' outer s, or in no orbital, as between the atoms. Most metals' empty p shells aren't projected on, so their neighbours' counts and shares take in part of that weight.", "The empty d shell of Cs isn't projected on, so the other atoms' shares take in part of that weight.", "These states are calculated without spin–orbit coupling, which would split Cs 5p.", "The remaining notes are on the crystal's structure and ground state.", "In our tests on oxides, the gap in r²SCAN with a U missed measured ones by 0.5 eV on average, and was about as often too wide as too narrow.", "r²SCAN+U can choose the wrong magnetic order, or give one to a crystal that really has none."], "caution": "The crystal's structure or ground state is in some doubt; see the notes after the results.", "values": {"filled_shells": {"Cs 5p": {"electrons_per_atom": 6.0, "centre_eV": -7.48, "lower_mark_eV": -7.6, "upper_mark_eV": -6.3}, "V 3d": {"electrons_per_atom": 3.0, "centre_eV": -2.45, "lower_mark_eV": -6.1, "upper_mark_eV": -0.1}, "Mo 4d": {"electrons_per_atom": 3.4, "centre_eV": -5.43, "lower_mark_eV": -6.4, "upper_mark_eV": -4.1}, "O 2p": {"electrons_per_atom": 4.8, "centre_eV": -3.87, "lower_mark_eV": -6.1, "upper_mark_eV": -2.3}}, "shares_within_0.3_eV_of_the_valence_band_top_percent": {"V 3d": 71, "O 2p": 20, "Mo 4d": 6, "the rest": 2}, "shares_within_0.3_eV_of_the_conduction_band_bottom_percent": {"V 3d": 73, "O 2p": 14, "Mo 4d": 12, "the rest": 2}, "shares_of_the_highest_filled_state_percent": {"V 3d": 70, "O 2p": 23, "Mo 4d": 4, "the rest": 2}, "shares_of_the_lowest_empty_state_percent": {"V 3d": 71, "O 2p": 14, "Mo 4d": 14, "the rest": 1}}, "structure": {"cell": {"a": 5.716, "c": 8.041}, "sites": [["Cs", "1a", 0, 0, 0], ["V", "1b", 0, 0, 0.5], ["Mo", "2d", "1/3", "2/3", 0.2863], ["O", "2d", "1/3", "2/3", 0.072], ["O", "6i", 0.1625, 0.8375, 0.3554]], "relaxed_in": "r²SCAN+U (U = 1 eV on V and 2.7 eV on Mo)", "starting_structure": "a measured one from the Crystallography Open Database"}, "ground_state": {"method": "r²SCAN+U", "program": "our DFT code", "energy_above_hull_meV_per_atom": 5, "magnetic_order": "antiferromagnetic"}, "notes_on_the_results": {"notes": ["The highest energy at which Cs 5p holds most of the states is −7.39 eV, and the next band begins 0.65 eV above that.", "The remaining notes are on the crystal's structure and ground state.", "The electrons with a U may settle in several states, and this is the lowest that a search found in this cell."]}, "run_times": {"this_property": ["Our DFT code, r²SCAN+U single point with density of states (24 atoms, 5×5×5 k-mesh, 11×11×11 k-mesh for the density of states, spin-polarised): 2.5 min on 16 vCPUs (AMD EPYC)."]}}